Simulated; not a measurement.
{"material": "amorphous Be₀.₉Mg₀.₁O₁ on GaN", "family": "amorphous insulators on GaN and silicon carbide", "design": {"channel": "GaN", "host": "Be", "guest": "Mg", "share": 0.1, "nitrogen": 0}, "what": "one cell of amorphous Be₀.₉Mg₀.₁O₁", "formula": "Be68Mg7O75", "method": "Quenched from the melt with the learned potential PET-MAD, which also gave the vibrations, and relaxed with its cell in r²SCAN (our DFT code). The gap with vibrations is from one snapshot, so its difference from the gap at rest is noisy. A gap is at Γ. It passes over one filled level for every 20 anions, and up to as many empty ones that are spread over fewer than ten atoms. The optical permittivity is from r²SCAN in VASP.", "check_against_measurements": {"summary": "Barriers for holes were compared with 18 photoemission values from three groups, mostly of simple oxides on GaN. A change of insulator within one group's values was 0.63 eV off, against 1.03 eV for predicting no change, but among the metal oxides alone it was hardly better than predicting no change. Barriers for electrons failed the same check (1.6 eV off, no better than no change), and oxynitrides, the interface's own dipole and the other properties are unchecked.", "properties": {"barrier for holes": {"bar": "missed, with an error in a change of 0.63 eV, where 0.5 was allowed and predicting no change gives 1.03", "least_change_taken_as_resolved": "0.65 eV"}}, "failed": {"barrier for electrons": "an error in a change of 1.63 eV, against a bar of 0.50 and 1.60 for predicting no change"}}, "known_limit": "Against 12 measured cases on GaN and SiC, ten of this method's conduction edges were within about 0.8 eV, as often high as low. MgO's was about 3 eV too low, and that of an oxide of Al and Ti 1.5 eV too high. So a change in the barrier for electrons between insulators was no better than predicting none.", "caveats": ["By our own rule, a cell is partly crystallised if its cations' strongest Bragg peak is over half a perfect crystal's. Glassy ones have 0.15 to 0.4 of it, and some lie between.", "The hybrid's gaps of these glasses can miss those of real films by about 2 eV either way. Silica's is 9.9 eV against a measured 8.9 (Afanas'ev and Stesmans, 2000), and MgO's barriers on GaN are 2.3 eV for holes and 0.1 for electrons, against a measured 1.2 and 2.8 (Supardan and colleagues, 2019)."], "quench_ps": 15.0, "partly_crystallised": false, "density_g_cm3": 2.41, "optical_permittivity_zz": 2.639, "gap_ev": {"r2scan": 5.224, "hse06": 6.343, "dielectric_dependent_pbe0": 8.363, "dielectric_dependent_pbe0_with_vibrations": 8.016}, "cations": {"Be": {"anions_around": 3.529, "median_bond_angstrom": 1.589}, "Mg": {"anions_around": 5.0, "median_bond_angstrom": 2.058}}, "largest_force_left_ev_angstrom": 0.034, "structure_from_learned_potential": {"lattice_angstrom": [[11.114, 0.0, 0.0], [0.0, 11.114, 0.0], [0.0, 0.0, 11.114]], "sites_fractional": [["O", 0.9164, 0.8435, 0.1717], ["O", 0.0601, 0.8187, 0.9596], ["Be", 0.5865, 0.6294, 0.8224], ["O", 0.9114, 0.8884, 0.5711], ["Be", 0.3278, 0.9528, 0.6352], ["O", 0.163, 0.7556, 0.5079], ["O", 0.061, 0.4441, 0.2615], ["O", 0.5924, 0.5749, 0.1595], ["O", 0.4295, 0.509, 0.9912], ["O", 0.9882, 0.3879, 0.0138], ["Be", 0.8344, 0.4668, 0.5595], ["Be", 0.2507, 0.5315, 0.736], ["O", 0.1415, 0.2088, 0.6684], ["Mg", 0.0604, 0.681, 0.8513], ["O", 0.6349, 0.1224, 0.9074], ["Be", 0.2536, 0.7214, 0.4054], ["Be", 0.4195, 0.6164, 0.5493], ["Be", 0.7138, 0.7767, 0.9401], ["Be", 0.2145, 0.7211, 0.1731], ["O", 0.0563, 0.7816, 0.7058], ["Be", 0.0999, 0.1451, 0.2154], ["Be", 0.0838, 0.2751, 0.0058], ["Be", 0.9086, 0.4637, 0.7427], ["Be", 0.7975, 0.5755, 0.9048], ["O", 0.2986, 0.05, 0.7368], ["O", 0.7722, 0.6485, 0.2492], ["Be", 0.7114, 0.0586, 0.4538], ["Be", 0.6774, 0.6275, 0.5109], ["Be", 0.9385, 0.5213, 0.014], ["Be", 0.167, 0.8916, 0.4505], ["O", 0.0765, 0.9447, 0.3512], ["O", 0.7854, 0.5068, 0.0305], ["O", 0.1732, 0.429, 0.6841], ["O", 0.3493, 0.6193, 0.4318], ["Be", 0.4626, 0.3253, 0.5171], ["Be", 0.7217, 0.3849, 0.9953], ["Be", 0.0167, 0.9304, 0.217], ["O", 0.2761, 0.7125, 0.0521], ["O", 0.3479, 0.2991, 0.5855], ["Be", 0.2768, 0.1893, 0.1199], ["Be", 0.9233, 0.297, 0.9036], ["Be", 0.7172, 0.0079, 0.9374], ["Be", 0.5319, 0.8565, 0.8643], ["O", 0.9702, 0.3263, 0.7664], ["O", 0.8184, 0.2028, 0.1439], ["O", 0.7431, 0.2031, 0.6958], ["Mg", 0.5674, 0.8091, 0.4389], ["O", 0.5508, 0.659, 0.5407], ["Be", 0.8505, 0.7142, 0.1525], ["Be", 0.639, 0.7081, 0.1939], ["O", 0.7014, 0.9847, 0.1795], ["Be", 0.2102, 0.3118, 0.5865], ["O", 0.2049, 0.567, 0.8628], ["Be", 0.0795, 0.4539, 0.5821], ["Be", 0.7266, 0.5298, 0.1779], ["O", 0.0117, 0.0549, 0.1502], ["Be", 0.2032, 0.94, 0.2623], ["Be", 0.8282, 0.6424, 0.3778], ["Be", 0.1866, 0.4094, 0.1803], ["O", 0.5685, 0.4932, 0.8026], ["O", 0.4487, 0.0642, 0.3516], ["O", 0.4044, 0.3245, 0.8282], ["O", 0.989, 0.1773, 0.96], ["O", 0.3914, 0.2289, 0.1933], ["Be", 0.0089, 0.1596, 0.6797], ["O", 0.7674, 0.4044, 0.2479], ["O", 0.7721, 0.4534, 0.6843], ["Be", 0.6391, 0.425, 0.7049], ["O", 0.9363, 0.1572, 0.5598], ["O", 0.299, 0.8297, 0.7232], ["Be", 0.3076, 0.2545, 0.8991], ["Be", 0.6178, 0.1949, 0.6292], ["Mg", 0.0375, 0.0003, 0.9326], ["Be", 0.2911, 0.5459, 0.3327], ["Be", 0.798, 0.9074, 0.11], ["Be", 0.4629, 0.4419, 0.8758], ["Be", 0.9032, 0.2103, 0.419], ["Be", 0.721, 0.2095, 0.833], ["O", 0.6285, 0.1913, 0.2506], ["O", 0.8423, 0.9986, 0.996], ["O", 0.032, 0.0285, 0.7445], ["O", 0.3522, 0.6014, 0.6732], ["Be", 0.4279, 0.3003, 0.6967], ["O", 0.4929, 0.7321, 0.8209], ["Mg", 0.9344, 0.3359, 0.1855], ["Be", 0.5353, 0.0647, 0.823], ["O", 0.7132, 0.6676, 0.8578], ["O", 0.3417, 0.16, 0.9916], ["O", 0.2484, 0.9486, 0.9575], ["O", 0.1775, 0.3163, 0.8964], ["Be", 0.8321, 0.2435, 0.6005], ["Be", 0.9052, 0.114, 0.0668], ["O", 0.0137, 0.2278, 0.326], ["Be", 0.7828, 0.8545, 0.5371], ["Be", 0.7619, 0.4065, 0.3851], ["O", 0.1271, 0.3721, 0.4847], ["O", 0.1926, 0.644, 0.2871], ["O", 0.663, 0.8915, 0.8853], ["Mg", 0.9595, 0.0124, 0.4569], ["O", 0.6109, 0.1441, 0.4924], ["O", 0.7374, 0.773, 0.0738], ["O", 0.2101, 0.4857, 0.068], ["O", 0.8191, 0.0924, 0.3737], ["Be", 0.1143, 0.3203, 0.7638], ["Be", 0.1751, 0.0681, 0.6813], ["O", 0.1523, 0.2614, 0.1326], ["O", 0.9666, 0.641, 0.0931], ["Be", 0.5512, 0.0196, 0.5709], ["O", 0.4504, 0.9666, 0.8799], ["O", 0.9626, 0.5213, 0.608], ["O", 0.1855, 0.9635, 0.5732], ["Be", 0.3122, 0.9473, 0.8297], ["Be", 0.3858, 0.9637, 0.4156], ["O", 0.4385, 0.9332, 0.5413], ["O", 0.1457, 0.8451, 0.1638], ["Be", 0.3907, 0.327, 0.2892], ["Be", 0.0565, 0.5819, 0.2968], ["O", 0.9279, 0.5566, 0.8599], ["Be", 0.5318, 0.4833, 0.0816], ["Be", 0.0783, 0.3473, 0.3627], ["Be", 0.5698, 0.934, 0.1926], ["O", 0.9663, 0.6358, 0.3827], ["Be", 0.0137, 0.776, 0.0839], ["O", 0.7822, 0.307, 0.9044], ["Be", 0.3723, 0.0144, 0.0027], ["Be", 0.1716, 0.454, 0.943], ["O", 0.5556, 0.3314, 0.6324], ["Mg", 0.5271, 0.1839, 0.0804], ["Be", 0.1794, 0.8148, 0.6396], ["Be", 0.701, 0.2912, 0.1847], ["O", 0.6086, 0.3524, 0.0711], ["O", 0.5672, 0.8107, 0.2625], ["O", 0.5402, 0.0923, 0.6911], ["O", 0.7652, 0.7319, 0.4811], ["O", 0.8285, 0.3241, 0.4779], ["Mg", 0.9927, 0.7021, 0.5442], ["Be", 0.7458, 0.1073, 0.2346], ["O", 0.6741, 0.9392, 0.519], ["O", 0.4861, 0.3155, 0.387], ["Be", 0.3021, 0.5795, 0.0131], ["O", 0.4603, 0.0092, 0.1233], ["Be", 0.3863, 0.0846, 0.2303], ["Be", 0.1984, 0.8332, 0.0163], ["O", 0.2886, 0.874, 0.3631], ["O", 0.2939, 0.4224, 0.2789], ["Be", 0.3803, 0.7188, 0.7441], ["Be", 0.5421, 0.1813, 0.366], ["O", 0.2375, 0.0713, 0.2177], ["O", 0.751, 0.5236, 0.4558], ["Be", 0.9938, 0.9061, 0.6838]]}, "structure_after_r2scan": {"lattice_angstrom": [[11.138, 0.022, 0.159], [0.022, 11.019, -0.102], [0.159, -0.102, 11.136]], "sites_fractional": [["O", 0.9153, 0.8436, 0.1714], ["O", 0.0663, 0.8159, 0.9611], ["Be", 0.5851, 0.6278, 0.8243], ["O", 0.9068, 0.8874, 0.5765], ["Be", 0.3216, 0.9552, 0.637], ["O", 0.1628, 0.7541, 0.5089], ["O", 0.0618, 0.4459, 0.2649], ["O", 0.59, 0.5749, 0.1614], ["O", 0.4327, 0.5011, 0.9921], ["O", 0.9872, 0.3859, 0.015], ["Be", 0.8385, 0.468, 0.5583], ["Be", 0.2516, 0.5289, 0.7319], ["O", 0.142, 0.2063, 0.6643], ["Mg", 0.0591, 0.6788, 0.8493], ["O", 0.6357, 0.1206, 0.9021], ["Be", 0.2559, 0.7228, 0.4057], ["Be", 0.4191, 0.6164, 0.5454], ["Be", 0.7109, 0.7741, 0.9442], ["Be", 0.2177, 0.7233, 0.1763], ["O", 0.0534, 0.7832, 0.7076], ["Be", 0.0991, 0.1446, 0.2143], ["Be", 0.0866, 0.2748, 0.0049], ["Be", 0.9111, 0.458, 0.7411], ["Be", 0.7953, 0.571, 0.904], ["O", 0.2895, 0.0514, 0.743], ["O", 0.7704, 0.6488, 0.2501], ["Be", 0.7082, 0.0618, 0.4574], ["Be", 0.6747, 0.6333, 0.5094], ["Be", 0.9362, 0.5188, 0.0111], ["Be", 0.1654, 0.8919, 0.4529], ["O", 0.0745, 0.9442, 0.3548], ["O", 0.7835, 0.5044, 0.0299], ["O", 0.1766, 0.4249, 0.6799], ["O", 0.3525, 0.6211, 0.428], ["Be", 0.4624, 0.3303, 0.519], ["Be", 0.7244, 0.3799, 0.9962], ["Be", 0.0174, 0.9287, 0.2173], ["O", 0.2844, 0.7113, 0.0567], ["O", 0.3537, 0.2795, 0.5854], ["Be", 0.2783, 0.1907, 0.12], ["Be", 0.9266, 0.2917, 0.9054], ["Be", 0.7176, 0.0068, 0.9376], ["Be", 0.5332, 0.8575, 0.8614], ["O", 0.9734, 0.3178, 0.7652], ["O", 0.8204, 0.2031, 0.1466], ["O", 0.7385, 0.2023, 0.6904], ["Mg", 0.571, 0.8142, 0.4418], ["O", 0.5479, 0.6634, 0.5407], ["Be", 0.8485, 0.7133, 0.1515], ["Be", 0.6363, 0.7088, 0.1963], ["O", 0.7, 0.9853, 0.1825], ["Be", 0.2179, 0.3027, 0.5826], ["O", 0.201, 0.5667, 0.8567], ["Be", 0.0865, 0.4483, 0.5785], ["Be", 0.7238, 0.5296, 0.1791], ["O", 0.0127, 0.0528, 0.1497], ["Be", 0.2019, 0.9409, 0.2655], ["Be", 0.8271, 0.6496, 0.377], ["Be", 0.1875, 0.411, 0.1779], ["O", 0.5703, 0.4907, 0.8025], ["O", 0.4468, 0.0654, 0.3492], ["O", 0.4104, 0.3129, 0.824], ["O", 0.9937, 0.1744, 0.9615], ["O", 0.3918, 0.2277, 0.1935], ["Be", 0.0055, 0.1705, 0.6824], ["O", 0.765, 0.4068, 0.2501], ["O", 0.7775, 0.4474, 0.684], ["Be", 0.6406, 0.4273, 0.6994], ["O", 0.937, 0.1624, 0.5602], ["O", 0.2984, 0.8293, 0.7218], ["Be", 0.3095, 0.2497, 0.8967], ["Be", 0.6183, 0.2096, 0.6222], ["Mg", 0.0411, 0.9973, 0.9323], ["Be", 0.2947, 0.5483, 0.3289], ["Be", 0.7973, 0.9074, 0.1107], ["Be", 0.465, 0.4328, 0.8721], ["Be", 0.9035, 0.2105, 0.4178], ["Be", 0.722, 0.2078, 0.8286], ["O", 0.6282, 0.1934, 0.2531], ["O", 0.8415, 0.9973, 0.9964], ["O", 0.0266, 0.0318, 0.7458], ["O", 0.3522, 0.6002, 0.6694], ["Be", 0.4342, 0.2567, 0.6955], ["O", 0.4921, 0.7318, 0.8188], ["Mg", 0.9352, 0.3384, 0.1879], ["Be", 0.5298, 0.0761, 0.8219], ["O", 0.7112, 0.6642, 0.8609], ["O", 0.3425, 0.1588, 0.9921], ["O", 0.2538, 0.9445, 0.9605], ["O", 0.1804, 0.3155, 0.8935], ["Be", 0.8315, 0.2493, 0.5997], ["Be", 0.907, 0.1123, 0.0681], ["O", 0.0137, 0.2276, 0.324], ["Be", 0.7779, 0.8601, 0.5424], ["Be", 0.7595, 0.4099, 0.3873], ["O", 0.1378, 0.3659, 0.4798], ["O", 0.1942, 0.6456, 0.2889], ["O", 0.6621, 0.8887, 0.8909], ["Mg", 0.9559, 0.0119, 0.4623], ["O", 0.6037, 0.1474, 0.4908], ["O", 0.7365, 0.7722, 0.0763], ["O", 0.2102, 0.4865, 0.0653], ["O", 0.8177, 0.0919, 0.377], ["Be", 0.1198, 0.3178, 0.7616], ["Be", 0.1675, 0.0671, 0.6851], ["O", 0.1533, 0.262, 0.1311], ["O", 0.9635, 0.6396, 0.0877], ["Be", 0.5413, 0.0344, 0.572], ["O", 0.4523, 0.9698, 0.8704], ["O", 0.9682, 0.517, 0.6044], ["O", 0.184, 0.962, 0.5765], ["Be", 0.312, 0.9465, 0.8298], ["Be", 0.3836, 0.9672, 0.4165], ["O", 0.4341, 0.9441, 0.5431], ["O", 0.1465, 0.8451, 0.1659], ["Be", 0.3909, 0.3297, 0.2879], ["Be", 0.059, 0.5844, 0.3023], ["O", 0.9267, 0.5515, 0.8574], ["Be", 0.5335, 0.4804, 0.0826], ["Be", 0.0816, 0.3455, 0.3614], ["Be", 0.5679, 0.9348, 0.1942], ["O", 0.9645, 0.6442, 0.3831], ["Be", 0.012, 0.7728, 0.0815], ["O", 0.786, 0.3007, 0.9035], ["Be", 0.3743, 0.0135, 0.0024], ["Be", 0.1769, 0.4563, 0.9391], ["O", 0.5608, 0.3417, 0.6207], ["Mg", 0.5302, 0.1821, 0.0824], ["Be", 0.1781, 0.8146, 0.6408], ["Be", 0.7017, 0.2919, 0.1872], ["O", 0.6113, 0.3493, 0.0734], ["O", 0.5637, 0.8131, 0.2656], ["O", 0.5197, 0.1237, 0.6929], ["O", 0.7556, 0.7422, 0.4749], ["O", 0.8277, 0.3259, 0.4753], ["Mg", 0.9945, 0.7018, 0.5469], ["Be", 0.7452, 0.108, 0.2373], ["O", 0.6703, 0.9482, 0.532], ["O", 0.4818, 0.322, 0.3863], ["Be", 0.3115, 0.5762, 0.0238], ["O", 0.4618, 0.0069, 0.1204], ["Be", 0.3843, 0.084, 0.2298], ["Be", 0.2024, 0.8302, 0.0191], ["O", 0.2877, 0.8758, 0.3645], ["O", 0.2958, 0.4256, 0.2711], ["Be", 0.3806, 0.7178, 0.7424], ["Be", 0.537, 0.1852, 0.3649], ["O", 0.2365, 0.0716, 0.22], ["O", 0.7544, 0.5288, 0.4603], ["Be", 0.9891, 0.9078, 0.6868]]}, "run_times": ["r²SCAN and HSE06 on the channel's crystal in our DFT code (4 atoms): 11 s on 16 vCPUs (Intel Xeon).", "melt, quench and vibrations of the glass with PET-MAD, 6 runs (150 atoms): 2,165 to 2,335 s each on 4 vCPUs (Intel Xeon).", "r²SCAN relaxation of the glass in our DFT code, 6 runs (150 atoms): 106 to 310 s each on 16 vCPUs (AMD EPYC, Intel Xeon).", "levels of the glass in our DFT code, once with HSE06 and twice with dielectric-dependent PBE0, 6 runs (150 atoms): 158 to 509 s each on 16 vCPUs (AMD EPYC, Intel Xeon).", "melt and quench of the insulator on the channel with PET-MAD, 10 runs (335 atoms): 821 to 2,396 s each on 16 vCPUs (AMD EPYC, Intel Xeon).", "r²SCAN relaxation of the stack in our DFT code, 10 runs (425 atoms): 303 to 823 s each on 16 vCPUs (AMD EPYC, Intel Xeon)."]}